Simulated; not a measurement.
{"formula": "TiW2AlC2", "space_group": "P6_3/mmc", "property": "relaxed structure and formation energy", "method": {"name": "r²SCAN", "program": "our DFT code", "known_error": "On alloys and other crystals with few anions or none in our tests, it missed measured formation enthalpies by 0.05 eV per atom and volumes by 1.5% on average. Its competing phases and elements may have used one too. Put on one zero, their energies agreed within 0.13 meV per atom in nine of ten, but about one magnetic run in fifty ended in another state."}, "notes": ["A learned potential took the relaxation's first steps, and DFT finished it. No distortion of lower symmetry was looked for, except any that an order of spins or orbitals brings, so the crystal may be unstable against one.", "The values with spin–orbit coupling rest on a further run, with no atom moved. All the others leave it out. In our tests on six compounds, our DFT code and VASP differed by 0.01 eV per atom on average in the coupling's effect on the formation energy.", "The hull is built from a list of measured and predicted phases of these elements, in the same method. Most of those were relaxed by a learned potential and then loosely by DFT, which in a few left the potential's cell as it was.", "In our tests the cohesive energies of 22 transition metals missed by 0.4 eV per atom on average, and a compound carries its elements' errors in proportion.", "The states at the Fermi level are averaged over about 0.1 eV.", "The formation energy is relative to ω-Ti (lower in r²SCAN than its usual form), bcc W, fcc Al and graphite.", "Our list of phases has no other structure of this formula, so none was compared."], "values": {"formation_energy_eV_per_atom": -0.433, "energy_above_hull_meV_per_atom": 22, "cohesive_energy_eV_per_atom": 7.01, "band_gap_eV": 0.0, "states_at_fermi_level_per_eV_per_atom": 0.45, "unenhanced_sommerfeld_coefficient_mJ_per_K2_per_mol_of_atoms": 1.07, "density_g_per_cm3": 10.7, "volume_Å3_per_atom": 12.07, "magnetic_order": "none", "formation_energy_with_spin_orbit_eV_per_atom": -0.418, "band_gap_with_spin_orbit_eV": 0.0, "states_at_fermi_level_with_spin_orbit_per_eV_per_atom": 0.48, "dimensions_of_bonding": 3, "is_polar": false, "nearest_neighbours_Å": {"W–C": 2.12, "Ti–C": 2.15, "W–Al": 2.79}, "neighbours": {"Ti": "6 C at 2.15 Å, 6 Ti at 2.98 Å and 6 W at 3.05 Å [TiC₆ octahedron]", "W": "3 C at 2.12 Å, 3 Al at 2.79 Å, 6 W at 2.98 Å and 3 Ti at 3.05 Å", "Al": "6 W at 2.79 Å and 6 Al at 2.98 Å [anticuboctahedron]", "C": "3 W at 2.12 Å and 3 Ti at 2.15 Å [CW₃Ti₃ octahedron]"}, "lowest_mixture_of_other_formulas": [{"formula": "TiWC2", "space_group": "P6_3/mmc", "share_of_atoms": 0.667, "formation_energy_eV_per_atom": -0.61, "structure_is_from": "our own calculations"}, {"formula": "W3Al8", "space_group": "C2/m", "share_of_atoms": 0.175, "formation_energy_eV_per_atom": -0.2, "structure_is_by_analogy": true}, {"formula": "W3Al", "space_group": "Pm-3n", "share_of_atoms": 0.159, "formation_energy_eV_per_atom": -0.082, "structure_is_by_analogy": true}], "energy_above_that_mixture_meV_per_atom": 22}, "structure": {"cell": {"a": 2.978, "c": 18.852}, "sites": [["Ti", "2a", 0, 0, 0], ["W", "4f", "1/3", "2/3", 0.1337], ["Al", "2b", 0, 0, 0.25], ["C", "4f", "1/3", "2/3", 0.5681]], "relaxed_in": "r²SCAN", "before_relaxation": {"source": "a calculated one from the Open Quantum Materials Database", "space_group": "P6_3/mmc", "cell": {"a": 2.997, "c": 18.878}, "sites": [["Ti", "2a", 0, 0, 0], ["W", "4f", "1/3", "2/3", 0.1337], ["Al", "2b", 0, 0, 0.25], ["C", "4f", "1/3", "2/3", 0.5684]]}}, "notes_on_the_results": {"notes": ["Through its 6 C, Ti shares edges with 6 Ti and 6 W, and corners with 6 W. Through its 3 C, W shares edges with 3 Ti, and corners with 3 Ti and 6 W (W–C–W 89°). That count leaves out Al.", "No lower state came from starting with parallel or opposed spins."]}, "run_times": {"relaxation_and_ground_state": ["The learned potential PET-MAD, first guess at the structure, which DFT may not use (12 atoms): 11 s on 4 vCPUs (Intel Xeon).", "Our DFT code, r²SCAN single point, 9 runs (12 atoms): from 11 s (288 k-points, light settings) to 23 s (288 k-points, spin-polarised, light settings) on 4 vCPUs (AMD EPYC), summing to 2.6 min.", "Our DFT code, r²SCAN single point, 2 runs (24 atoms, 144 k-points, spin-polarised, light settings): 17 to 21 s each on 16 vCPUs (AMD EPYC).", "Our DFT code, r²SCAN relaxation (12 atoms, 288 k-points, 6 steps): 18 s on 4 vCPUs (AMD EPYC).", "Our DFT code, r²SCAN single point with band energies (12 atoms, 507 k-points, bands at 162 k-points): 11 s on 16 vCPUs (AMD EPYC).", "Our DFT code, r²SCAN single point with density of states (12 atoms, 200 k-points, 1,600-point k-mesh for the density of states): 18 s on 4 vCPUs (AMD EPYC).", "Our DFT code, r²SCAN+SOC single point with density of states (12 atoms, 200 k-points, 1,600-point k-mesh for the density of states): 20 s on 16 vCPUs (AMD EPYC).", "Together these used 32 vCPU-minutes."]}}